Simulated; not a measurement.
{"material": "Ni(111) on HfO₂(−111) (baddeleyite structure)", "family": "metal films on oxides and halides", "design": {"metal": "Ni(111)", "substrate": "HfO2(-111)"}, "interface": "Ni(111) on HfO₂(−111) (baddeleyite structure)", "metal_structure": "fcc", "model": "A clean film on a clean face, at 0 K. It is strained to a common cell with at least six of its atoms to a layer, and never to a smaller one or a multiple of that, even where the two lattices match, so it usually meets the face at many different sites. The work of adhesion is the work to part them, or twice the metal's surface energy if that is less. The contact angle follows from it by the Young–Dupré equation.", "method": "r²SCAN+rVV10 with PAW at 450 eV, in the DFT code. The learned potential PET-MAD searched for the face's reconstruction and the film's placing, and DFT relaxed the lowest that it found, with the ceramic's lower half held and the film's outer layers rigid. There is no dipole correction. Each material's crystal and surface energy, and an insulator's band edges, were calculated once beforehand, and aren't among this design's timed runs.", "check_against_measurements": {"summary": "The work of adhesion was compared with published wetting, mostly read at second hand (Harding 1970, Ogino 1973, Li 1992, Gladkikh 2015, and others). Nearly all is of liquid drops, whose works were divided by 0.78, the median ratio of the liquids' measured tensions to the calculated surface energies. On 46 pairs, changes were 0.73 J/m² off, against 0.84 for predicting none, but changes of substrate alone were no better than predicting none, and Fe, Co and Ni on silica came out about 1 J/m² too low. So the least change is supported only for a change of metal. A single contact angle, fitted to all pairs, does better, at 0.60. Pairs that reacted in the laboratory were left out, though some are allowed here, such as Ti on MgO. The angle was not scored, and the height and the barrier are unchecked. Three pairs that were found later, on Y₂O₃ and BaTiO₃, were missed by 0.4 to 0.6 J/m², and leave those figures nearly as they are. Only 16 of the listed crystals were compared, so the rest are unchecked, as are films of Sb, Bi and compounds.", "properties": {"work of adhesion": {"bar": "missed, with an error in a change of 0.73 J/m² where at most 0.45 was allowed, and 73% of signs right where 80% were needed", "least_change_taken_as_resolved": "0.8 J/m²"}}, "failed": {"a work of adhesion's change between two substrates": "an error in a change of 0.68 J/m², against a bar of 0.45 and 0.60 for predicting no change"}}, "warnings": ["The pair was screened for reactions by a potential with no spin, which can miss this metal's."], "work_of_adhesion_J_per_m2": 1.48, "work_to_part_J_per_m2": 1.48, "work_to_part_before_sides_relax_J_per_m2": 2.07, "work_to_part_by_PET_MAD_J_per_m2": 1.06, "given_back_as_sides_relax_J_per_m2": {"film": 0.14, "ceramic": 0.45}, "contact_angle_degrees": 114, "metal_surface_energy_J_per_m2": 2.47, "ceramic_surface_energy_mean_of_both_faces_J_per_m2": 1.49, "first_layer_above_highest_ceramic_atom_angstrom": 1.5, "first_layer_to_nearest_ceramic_atom": {"Ni–O": {"least_angstrom": 1.84, "mean_angstrom": 2.42, "film_atoms": 17, "film_atoms_near_the_least": 8, "near_means_within_angstrom": 0.35}, "Ni–Hf": {"least_angstrom": 2.64, "mean_angstrom": 3.05, "film_atoms": 17, "film_atoms_near_the_least": 6, "near_means_within_angstrom": 0.35}}, "in_the_top_angstrom_of_a_cell_of_the_bare_face": "4 O and 1 Hf", "area_angstrom2": 87.3, "film_principal_strains": [0.0343, -0.0457], "angle_as_laid_between_film_shortest_in_plane_bond_and_face_shortest_repeat_degrees": 17.8, "k_mesh": [4, 2, 1], "electron_barrier_with_HSE06_edges_eV": 2.27, "ceramic_HSE06_gap_on_its_mesh_eV": 5.71, "barrier_range_over_the_middle_atoms_eV": 0.82, "barrier_definition": "The bulk's HSE06 conduction edge, lined up on the electrostatic potential at the slab's middle atoms, less the slab's r²SCAN+rVV10 Fermi level. The range is the span of those atoms' line-ups. That span is between single sites of a thin, relaxed slab, and isn't the mean's error. In 173 test designs the innermost atoms alone moved the mean by at most about 0.25 eV.", "bulk_HSE06_and_r2SCAN_edges_seconds_on_16_CPUs": 60, "crystals": ["HfO₂ is indexed in P21/c, with a = 5.092 Å, b = 5.184 Å, c = 5.259 Å, β = 99.3°, as DFT relaxed it."], "structure_relaxed_by_PET_MAD": {"cell_angstrom": [[6.702, 0.0, 0.0], [-0.258, 13.026, 0.0], [0.0, 0.0, 27.294]], "elements": ["O", "O", "O", "O", "O", "O", "Hf", "Hf", "O", "O", "Hf", "Hf", "Hf", "Hf", "O", "O", "Hf", "Hf", "O", "O", "O", "O", "O", "O", "O", "O", "O", "O", "O", "O", "Hf", "Hf", "O", "O", "Hf", "Hf", "Hf", "Hf", "O", "O", "Hf", "Hf", "O", "O", "O", "O", "O", "O", "O", "O", "O", "O", "O", "O", "Hf", "Hf", "O", "O", "Hf", "Hf", "Hf", "Hf", "O", "O", "Hf", "Hf", "O", "O", "O", "O", "O", "O", "Ni", "Ni", "Ni", "Ni", "Ni", "Ni", "Ni", "Ni", "Ni", "Ni", "Ni", "Ni", "Ni", "Ni", "Ni", "Ni", "Ni", "Ni", "Ni", "Ni", "Ni", "Ni", "Ni", "Ni", "Ni", "Ni", "Ni", "Ni", "Ni", "Ni", "Ni", "Ni", "Ni", "Ni", "Ni", "Ni", "Ni", "Ni", "Ni", "Ni", "Ni", "Ni", "Ni", "Ni", "Ni", "Ni", "Ni", "Ni", "Ni", "Ni", "Ni", "Ni", "Ni", "Ni", "Ni", "Ni", "Ni", "Ni", "Ni", "Ni", "Ni", "Ni", "Ni", "Ni", "Ni", "Ni", "Ni", "Ni"], "positions_angstrom": [[1.703, 1.59, 5.5], [4.925, 8.103, 5.5], [4.651, 2.442, 5.941], [1.171, 8.955, 5.941], [3.186, 5.781, 6.031], [6.408, 12.294, 6.031], [6.648, 1.502, 6.378], [3.168, 8.015, 6.378], [0.093, 3.618, 6.38], [3.315, 10.131, 6.38], [4.805, 4.388, 6.647], [1.325, 10.902, 6.647], [1.404, 5.097, 6.925], [4.626, 11.61, 6.925], [6.168, 5.974, 6.684], [2.688, 12.487, 6.684], [3.057, 1.513, 6.936], [6.279, 8.026, 6.936], [2.854, 3.661, 7.434], [6.076, 10.174, 7.434], [5.052, 0.548, 7.64], [1.572, 7.061, 7.64], [1.117, 1.445, 7.983], [4.339, 7.959, 7.983], [5.04, 4.091, 8.615], [1.56, 10.605, 8.615], [1.119, 4.788, 8.985], [4.341, 11.302, 8.985], [3.332, 1.727, 9.221], [-0.148, 8.24, 9.221], [3.088, 3.913, 9.527], [6.31, 10.426, 9.527], [3.292, 5.942, 9.63], [-0.188, 12.456, 9.63], [4.828, 0.314, 9.787], [1.348, 6.828, 9.787], [1.358, 0.984, 9.957], [4.58, 7.497, 9.957], [6.114, 1.866, 10.119], [2.642, 8.397, 10.114], [6.32, 3.884, 10.212], [2.832, 10.399, 10.253], [6.084, 6.075, 10.522], [2.612, 12.592, 10.552], [1.591, 3.0, 10.777], [4.82, 9.536, 10.825], [4.397, 3.772, 11.104], [0.899, 10.299, 11.176], [1.568, 6.413, 11.769], [4.801, 12.87, 11.82], [1.102, 0.754, 12.136], [4.357, 7.246, 12.144], [6.566, 4.116, 12.326], [3.092, 10.63, 12.401], [6.314, 6.325, 12.638], [2.827, 12.854, 12.653], [3.266, 1.833, 12.838], [6.475, 8.362, 12.962], [1.321, 2.731, 12.939], [4.526, 9.207, 13.006], [4.608, 3.388, 13.085], [1.136, 9.899, 13.186], [2.659, 4.225, 13.204], [5.856, 10.755, 13.538], [2.848, 6.27, 13.361], [6.082, 12.859, 13.4], [6.078, 1.98, 13.686], [2.593, 8.412, 13.645], [4.832, 5.368, 13.799], [1.326, 11.955, 13.777], [0.923, 6.072, 14.14], [4.096, 12.794, 14.315], [5.129, 4.785, 15.672], [7.171, 6.309, 15.876], [6.688, 8.581, 15.823], [6.17, 10.828, 15.647], [5.877, 13.183, 15.992], [5.721, 2.436, 15.595], [9.538, 5.546, 15.989], [9.152, 7.908, 15.627], [8.6, 10.119, 15.893], [8.13, 12.382, 15.692], [7.807, 14.722, 15.771], [7.606, 3.976, 15.842], [4.756, 7.084, 15.849], [4.326, 9.345, 15.832], [10.541, 11.617, 15.798], [10.149, 13.963, 15.75], [9.931, 3.231, 15.784], [4.669, 3.425, 17.693], [6.559, 4.952, 17.79], [6.143, 7.258, 17.82], [5.694, 9.554, 17.798], [5.234, 11.844, 17.82], [4.795, 14.167, 17.825], [8.955, 4.176, 17.859], [8.516, 6.512, 17.841], [8.073, 8.789, 17.797], [7.576, 11.094, 17.772], [7.242, 13.394, 17.825], [7.0, 2.649, 17.766], [4.227, 5.72, 17.841], [10.434, 8.018, 17.812], [10.017, 10.333, 17.818], [9.542, 12.616, 17.783], [9.166, 14.921, 17.764], [4.057, 2.116, 19.792], [5.998, 3.649, 19.792], [5.558, 5.948, 19.792], [5.119, 8.247, 19.792], [4.679, 10.545, 19.792], [4.239, 12.844, 19.792], [8.379, 2.883, 19.792], [7.939, 5.182, 19.792], [7.499, 7.48, 19.792], [7.06, 9.779, 19.792], [6.62, 12.078, 19.792], [6.18, 14.377, 19.792], [10.32, 4.415, 19.792], [9.88, 6.714, 19.792], [9.44, 9.013, 19.792], [9.0, 11.312, 19.792], [8.56, 13.61, 19.792], [5.058, 4.671, 21.794], [6.999, 6.203, 21.794], [6.559, 8.502, 21.794], [6.119, 10.801, 21.794], [5.68, 13.1, 21.794], [5.498, 2.372, 21.794], [9.38, 5.437, 21.794], [8.94, 7.736, 21.794], [8.5, 10.034, 21.794], [8.06, 12.333, 21.794], [7.62, 14.632, 21.794], [7.439, 3.904, 21.794], [4.618, 6.97, 21.794], [4.178, 9.268, 21.794], [10.441, 11.567, 21.794], [10.001, 13.866, 21.794], [9.819, 3.138, 21.794]]}, "structure_relaxed_by_DFT": {"cell_angstrom": [[6.702, 0.0, 0.0], [-0.258, 13.026, 0.0], [0.0, 0.0, 27.294]], "elements": ["O", "O", "O", "O", "O", "O", "Hf", "Hf", "O", "O", "Hf", "Hf", "Hf", "Hf", "O", "O", "Hf", "Hf", "O", "O", "O", "O", "O", "O", "O", "O", "O", "O", "O", "O", "Hf", "Hf", "O", "O", "Hf", "Hf", "Hf", "Hf", "O", "O", "Hf", "Hf", "O", "O", "O", "O", "O", "O", "O", "O", "O", "O", "O", "O", "Hf", "Hf", "O", "O", "Hf", "Hf", "Hf", "Hf", "O", "O", "Hf", "Hf", "O", "O", "O", "O", "O", "O", "Ni", "Ni", "Ni", "Ni", "Ni", "Ni", "Ni", "Ni", "Ni", "Ni", "Ni", "Ni", "Ni", "Ni", "Ni", "Ni", "Ni", "Ni", "Ni", "Ni", "Ni", "Ni", "Ni", "Ni", "Ni", "Ni", "Ni", "Ni", "Ni", "Ni", "Ni", "Ni", "Ni", "Ni", "Ni", "Ni", "Ni", "Ni", "Ni", "Ni", "Ni", "Ni", "Ni", "Ni", "Ni", "Ni", "Ni", "Ni", "Ni", "Ni", "Ni", "Ni", "Ni", "Ni", "Ni", "Ni", "Ni", "Ni", "Ni", "Ni", "Ni", "Ni", "Ni", "Ni", "Ni", "Ni", "Ni", "Ni"], "positions_angstrom": [[1.703, 1.59, 5.5], [4.925, 8.103, 5.5], [4.651, 2.442, 5.941], [1.171, 8.955, 5.941], [3.186, 5.781, 6.031], [6.408, 12.294, 6.031], [6.648, 1.502, 6.378], [3.168, 8.015, 6.378], [0.093, 3.618, 6.38], [3.315, 10.131, 6.38], [4.805, 4.388, 6.647], [1.325, 10.902, 6.647], [1.404, 5.097, 6.925], [4.626, 11.61, 6.925], [6.168, 5.974, 6.684], [2.688, 12.487, 6.684], [3.057, 1.513, 6.936], [6.279, 8.026, 6.936], [2.854, 3.661, 7.434], [6.076, 10.174, 7.434], [5.052, 0.548, 7.64], [1.572, 7.061, 7.64], [1.117, 1.445, 7.983], [4.339, 7.959, 7.983], [5.04, 4.091, 8.615], [1.56, 10.605, 8.615], [1.119, 4.788, 8.985], [4.341, 11.302, 8.985], [3.332, 1.727, 9.221], [-0.148, 8.24, 9.221], [3.088, 3.913, 9.527], [6.31, 10.426, 9.527], [3.292, 5.942, 9.63], [-0.188, 12.456, 9.63], [4.828, 0.314, 9.787], [1.348, 6.828, 9.787], [1.358, 0.984, 9.957], [4.58, 7.497, 9.957], [6.104, 1.866, 10.12], [2.634, 8.393, 10.109], [6.325, 3.884, 10.215], [2.836, 10.394, 10.253], [6.078, 6.073, 10.504], [2.604, 12.585, 10.532], [1.586, 3.0, 10.752], [4.816, 9.53, 10.797], [4.396, 3.796, 11.092], [0.897, 10.3, 11.157], [1.568, 6.362, 11.74], [4.801, 12.807, 11.777], [1.1, 0.743, 12.113], [4.346, 7.241, 12.132], [6.569, 4.093, 12.319], [3.093, 10.598, 12.392], [6.312, 6.308, 12.63], [2.839, 12.84, 12.646], [3.277, 1.818, 12.74], [6.476, 8.346, 12.912], [1.316, 2.706, 12.939], [4.52, 9.195, 13.017], [4.607, 3.363, 13.061], [1.138, 9.87, 13.162], [2.65, 4.191, 13.214], [5.855, 10.738, 13.496], [2.847, 6.243, 13.329], [6.087, 12.837, 13.346], [6.051, 1.94, 13.618], [2.561, 8.37, 13.627], [4.821, 5.349, 13.76], [1.32, 11.928, 13.714], [0.919, 6.056, 14.11], [4.119, 12.796, 14.28], [5.108, 4.762, 15.671], [7.12, 6.29, 15.868], [6.631, 8.568, 15.828], [6.141, 10.818, 15.621], [5.812, 13.168, 15.952], [5.645, 2.427, 15.608], [9.49, 5.532, 15.973], [9.071, 7.871, 15.64], [8.576, 10.108, 15.907], [8.078, 12.376, 15.66], [7.744, 14.707, 15.776], [7.55, 3.964, 15.829], [4.702, 7.072, 15.842], [4.266, 9.331, 15.84], [10.498, 11.592, 15.776], [10.078, 13.945, 15.736], [9.893, 3.218, 15.782], [4.602, 3.434, 17.686], [6.516, 4.956, 17.785], [6.093, 7.265, 17.819], [5.648, 9.565, 17.798], [5.188, 11.856, 17.81], [4.746, 14.171, 17.813], [8.909, 4.192, 17.853], [8.473, 6.516, 17.834], [8.019, 8.798, 17.793], [7.546, 11.101, 17.766], [7.165, 13.401, 17.8], [6.961, 2.67, 17.766], [4.178, 5.737, 17.831], [10.392, 8.026, 17.801], [9.979, 10.344, 17.812], [9.5, 12.627, 17.768], [9.11, 14.929, 17.772], [4.02, 2.14, 19.801], [5.961, 3.672, 19.801], [5.521, 5.971, 19.801], [5.082, 8.27, 19.801], [4.642, 10.569, 19.801], [4.202, 12.868, 19.801], [8.342, 2.906, 19.801], [7.902, 5.205, 19.801], [7.462, 7.504, 19.801], [7.022, 9.802, 19.801], [6.583, 12.101, 19.801], [6.143, 14.4, 19.801], [10.283, 4.439, 19.801], [9.843, 6.737, 19.801], [9.403, 9.036, 19.801], [8.963, 11.335, 19.801], [8.524, 13.634, 19.801], [5.021, 4.694, 21.803], [6.962, 6.226, 21.803], [6.522, 8.525, 21.803], [6.082, 10.824, 21.803], [5.643, 13.123, 21.803], [5.461, 2.395, 21.803], [9.342, 5.46, 21.803], [8.903, 7.759, 21.803], [8.463, 10.058, 21.803], [8.023, 12.357, 21.803], [7.583, 14.655, 21.803], [7.402, 3.928, 21.803], [4.581, 6.993, 21.803], [4.142, 9.292, 21.803], [10.404, 11.59, 21.803], [9.964, 13.889, 21.803], [9.782, 3.162, 21.803]]}, "run_times": ["search of a film's placings with PET-MAD (140 atoms): 141 s on 16 vCPUs (Intel Xeon).", "r²SCAN+rVV10 relaxation of a slab (140 atoms): 737 s on 60 vCPUs (AMD EPYC).", "r²SCAN+rVV10 relaxation of a slab, 4 runs (68 to 72 atoms): 88 to 549 s each on 16 vCPUs (AMD EPYC).", "r²SCAN+rVV10 levels of a slab (140 atoms): 141 s on 60 vCPUs (AMD EPYC)."]}